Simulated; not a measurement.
{"step": "Ti(C6H6)* → Ti(cyclo[CCHCHCHCHCH])* + H*", "abbreviations": {"C6H6": "benzene, C6H6"}, "face": "γ-TiAl(110)", "about": "Part of a network of reactions for the thermal atomic layer deposition of TiAl on itself. The slab was cut from the crystal at rev-vdW-DF2's lattice (a = 2.808, c = 4.064 Å), and is 8.4 Å thick, with its lowest 57% of atoms held and Al outermost. Its indices are those of the usual four-atom cell, whose a is √2 times that one. In rev-vdW-DF2 it had the lowest surface energy, by only 1 to 3%, of 8 endings of 5 low-index faces that aren't polar, each in its smallest cell, at chemical potentials midway between those of the film's equilibria with its two neighbouring solids. In rev-vdW-DF2's tests of this slab with Cl, CO and an adatom, a finer k-mesh than the energies' moved an energy of adsorption by up to 0.02 eV (1.3%), a wider cell (where the site was the same) by 0.02 eV (1.4%), and more held layers by 0.09 eV (6.0%), where the percentages are of those energies' mean size. The film is taken to be this form of the crystal, though it may grow in another, or be amorphous. The clean slab has no moment in rev-vdW-DF2, but r²SCAN+rVV10 has a magnetic state that is 5 meV an atom lower, which isn't used.", "method": "Plane-wave PAW DFT in our DFT code. rev-vdW-DF2 made the structures and vibrations, from starts that learned potentials proposed, and r²SCAN+rVV10, optB88-vdW and RPBE are single points on those structures. optB88-vdW is close kin to rev-vdW-DF2, so their agreement shows little, and RPBE has no dispersion, so it binds large fragments too weakly. A star marks what is adsorbed. Each fragment is alone in its cell on a clean face, where a film that grows is crowded and rough. Energies are electronic, with no zero-point energy unless they say so. The slab is Al48Ti36, with its lowest 48 atoms held, in a cell of 1.37 nm² by 25 Å, with a dipole correction. Its k-mesh is 2×2 shifted for structures and 3×3 for energies, which are extrapolated from a Gaussian smearing of 0.2 eV. Each energy had a search for lower electronic states. rev-vdW-DF2's also tested for a magnet, and the other methods have spin only where it found one. Wavenumbers are with the slab held still, so by the reduced mass the stretch of a bond to one of its atoms is too low, by up to about half where that atom is much the lighter. Reactants and products are each at their lowest found, and apart, from runs that aren't among those timed here. Atoms count as bonded within 1.22 times the sum of their covalent radii plus 0.1 Å, and hollows of different stacking aren't told apart.", "search": "The learned potential PET-MAD began 18 scans and 40 guesses with the bonds half made, and refined the lowest, which it also tried at 24 other places. Another learned potential climbed from 32 copies of the lowest tops. DFT tried 3 of the lowest paths, and a lower one may exist. Moves between sites and conformers are taken to be faster than the step. One calculator jumped between all these structures, which is the likely cause of any warning on its trajectory's energy.", "known_errors": ["Against 15 barriers of small molecules on Ru, Rh, Ir and NiAl, derived from measurements (three are those of functionals that match molecular beams, one of them RPBE), the mean absolute error was 0.41 eV (46% of the mean size) in rev-vdW-DF2, 0.50 (55%) in r²SCAN+rVV10, 0.35 (39%) in optB88-vdW and 0.16 (18%) in RPBE. On average rev-vdW-DF2 put the 7 from the gas 0.56 eV (77%) too low, the 5 splittings on the surface 0.29 eV (31%) too low and the 3 recombinations 0.28 eV (22%) too high. In rev-vdW-DF2, 29 differences between them of over 0.2 eV (0.87 on average) were 58% off, and 86% had the right sign. So rev-vdW-DF2 missed our pass mark (0.2 eV and 25%, with differences under 50% off and 85% right in sign). RPBE met it. Trends between faces are barely tested. No measured case had a halogen, a precursor or a large ligand, or was on Mo or a silicide.", "In all 26 whole reactions that were checked against tabulated enthalpies (of metal halides, carbonyls and RuO₄), all four methods put the way from the gaseous precursor to the film too far uphill, by a mean 1.6 to 1.9 eV a molecule (47% to 57% of the mean size). Their spread doesn't show this error, and how it's shared among the steps is unknown.", "A random 162 steps were searched again on PET-MAD alone, about three times as hard and from another seed. In rev-vdW-DF2 its top was over 0.1 eV lower (about 14% of a typical barrier) in 24, and that much higher in 11. Only 10 of the lower ones were converged saddles that lead to the products, and those were at most 0.5 eV lower.", "As a test of the program alone, VASP made r²SCAN+rVV10 single points on the same structures for 1099 steps of smaller fragments without spin. Its barriers differed from our DFT code's by a mean 0.004 eV (0.6% of their mean size), and by at most 0.03."], "outcome": "The top is a saddle that was converged on DFT's forces, with a negative curvature along its mode. DFT relaxations from its two sides gave the structures before and after it. Those could stop at 0.05 eV/Å, so either may be a shelf and no true minimum.", "top_above_the_reactants_eV": {"rev-vdW-DF2": 1.83, "r²SCAN+rVV10": 1.9, "optB88-vdW": 1.87, "RPBE": 1.97, "range": "0.14 eV, 7% of their mean size (0.07 eV without RPBE)"}, "reaction_energy_eV": {"rev-vdW-DF2": 0.39, "r²SCAN+rVV10": 0.37, "optB88-vdW": 0.38, "RPBE": 0.55, "range": "0.18 eV, 43% of their mean size (0.02 eV without RPBE)", "signs": "agree"}, "rates": {"about": "By transition-state theory, at kT/h over the highest in free energy of the top and the two sides, with no tunnelling, diffusion or count of equivalent paths. Where two fragments meet, a constant is per site, and is to be multiplied by both coverages. The adsorbate's atoms vibrate harmonically on a rigid slab, with imaginary modes and those under 50 cm⁻¹ raised to that, which understates the entropy of what is loosely bound.", "°C": [200, 300, 400], "forward": {"rev-vdW-DF2_zero_point_change_to_the_top_eV": -0.21, "rev-vdW-DF2_prefactor_over_the_top_at_300_°C_per_s": "2.0e+12", "log10_rate_constant_per_s": {"rev-vdW-DF2": [-5.1, -2.0, 0.2], "r²SCAN+rVV10": [-5.8, -2.6, -0.3], "optB88-vdW": [-5.5, -2.4, -0.1], "RPBE": [-6.6, -3.2, -0.9], "range": [1.5, 1.2, 1.1], "range_without_RPBE": [0.7, 0.6, 0.5]}}, "backward": {"rev-vdW-DF2_zero_point_change_to_the_top_eV": -0.08, "rev-vdW-DF2_prefactor_over_the_top_at_300_°C_per_s": "1.0e+13", "log10_rate_constant_per_s": {"rev-vdW-DF2": [-1.6, 1.0, 2.9], "r²SCAN+rVV10": [-2.5, 0.3, 2.2], "optB88-vdW": [-2.1, 0.6, 2.5], "RPBE": [-1.4, 1.2, 3.0], "range": [1.1, 0.9, 0.8], "range_without_RPBE": [0.9, 0.7, 0.7]}}}, "in_rev-vdW-DF2": {"apart": {"Ti(C6H6)*": "Ti to 4 Al and 1 Ti", "Ti(cyclo[CCHCHCHCHCH])*": "Ti to 4 Al and 1 Ti; C to 1 Al", "H*": "H to 1 Al and 2 Ti"}, "along_the_path": {"before": {"eV_against_the_top_on_the_structures_mesh": -1.81, "parting_C8–H9_Å": 1.09, "bonded": "Ti to 4 Al and 1 Ti"}, "top": {"eV_against_the_top_on_the_structures_mesh": 0.0, "parting_C8–H9_Å": 1.71, "bonded": "Ti to 4 Al and 1 Ti; C to 1 Al; H to 2 Al"}, "after": {"eV_against_the_top_on_the_structures_mesh": -1.03, "parting_C8–H9_Å": 3.04, "bonded": "Ti to 4 Al and 1 Ti; C to 1 Al; H to 2 Al and 1 Ti"}}, "at_the_top": {"bonds_to_the_slab_Å": {"Ti1–Ti(s)": [2.65], "Ti1–Al(s)": [2.76, 2.76, 2.79, 2.8], "C8–Al(s)": [2.1], "H9–Al(s)": [1.84, 1.98]}, "own_bonds_Å": {"Ti1–C2": 2.33, "Ti1–C4": 2.41, "C2–C4": 1.42, "Ti1–C6": 2.34, "C4–C6": 1.41, "Ti1–C8": 2.18, "C6–C8": 1.46, "Ti1–C10": 2.33, "C8–C10": 1.43, "Ti1–C12": 2.37, "C2–C12": 1.43, "C10–C12": 1.4}, "bader_charge_e": -0.63, "bader_charges_e": {"Ti1": 0.98, "C2": -0.17, "C4": -0.1, "C6": -0.15, "C8": -0.64, "C10": -0.12, "C12": -0.13}, "work_function_eV": {"clean": 4.29, "with_it": 3.9}, "d_band_centre_of_the_bonded_atoms_when_clean_eV": 1.13, "largest_move_of_a_slab_atom_Å": 0.12, "wavenumbers_cm-1": "1161i 66 90 127 153 163 197 301 335 348 418 451 578 596 631 647 741 801 820 871 905 928 967 973 1030 1095 1119 1127 1241 1313 1374 1395 1425 1461 3028 3064 3077 3084 3115", "structure_Å": "Ti1 0.00 0.00 1.22; C2 0.52 -0.11 3.49; H3 1.29 -0.73 3.95; C4 -0.82 -0.57 3.42; H5 -1.06 -1.56 3.81; C6 -1.79 0.17 2.73; H7 -2.82 -0.20 2.65; C8 -1.42 1.42 2.08; H9 -2.14 2.77 1.33; C10 -0.15 1.99 2.43; H11 0.09 2.99 2.06; C12 0.83 1.23 3.08; H13 1.82 1.64 3.27; Ti(s) -0.01 0.05 -1.43; Al(s) 2.14 -1.35 0.04; Al(s) -2.06 -1.39 0.02; Al(s) 2.11 1.40 0.05; Al(s) -2.07 1.42 0.08; Al(s) -2.02 4.27 0.04"}}, "doubts": ["Some of these results are doubtful; see the notes after them."], "notes_on_the_results": {"doubts": ["Ti(C6H6)* has a moment, but r²SCAN+rVV10 would make the whole slab a magnet. So that method ran without spin, and its energy includes rev-vdW-DF2's change with spin, of -0.01 eV.", "Ti(C6H6)* has a moment in RPBE that differs from rev-vdW-DF2's by over 2 μB, so that energy may include the slab's own magnetism."]}, "run_times": ["a search for a fragment's poses with the learned potential PET-MAD (97 atoms): 936 s on 16 vCPUs (Intel Xeon).", "a search for a step's saddles with the learned potential PET-MAD (97 atoms): 1,756 s on 16 vCPUs (Intel Xeon).", "rev-vdW-DF2 search for a saddle and its ends in our DFT code, with the learned potential PET-MAD choosing the steps (97 atoms): 903 s on 16 vCPUs (AMD EPYC).", "rev-vdW-DF2 relaxation of a slab in our DFT code (84 atoms): 24 s on 16 vCPUs (AMD EPYC).", "rev-vdW-DF2 single point on a slab in our DFT code, with a search for lower electronic states, 3 runs (84 to 97 atoms): 22 to 320 s each on 16 vCPUs (AMD EPYC).", "r²SCAN+rVV10 single point on a slab in our DFT code, with a search for lower electronic states, 2 runs (84 to 97 atoms): 85 to 132 s each on 16 vCPUs (AMD EPYC).", "optB88-vdW single point on a slab in our DFT code, with a search for lower electronic states, 2 runs (84 to 97 atoms): 35 to 44 s each on 16 vCPUs (AMD EPYC).", "RPBE single point on a slab in our DFT code, with a search for lower electronic states, 2 runs (84 to 97 atoms): 26 to 41 s each on 16 vCPUs (AMD EPYC).", "searches for saddles and their ends with a learned potential, and not DFT (97 atoms): 6 s on one shared H100.", "rev-vdW-DF2 force constants of an adsorbate by finite differences in our DFT code, 3 runs (97 atoms): 337 to 446 s each on 16 vCPUs (AMD EPYC)."]}